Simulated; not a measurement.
{"material": "amorphous Ti₂₃La₆Te₇₁ oxide", "family": "optical oxide films and glasses", "design": {"base": "Te", "second": "Ti", "second_percent": 23, "third": "La", "third_percent": 6, "fourth": null, "fourth_percent": 0}, "nominal_atomic_percent": {"La": 2.02, "O": 66.33, "Te": 23.91, "Ti": 7.74}, "method": "One cell of this glass, which learned potentials quenched from the melt and DFT then relaxed. One cell's values scatter about the glass's. Springs kept the hot anions from pairing. So fast a quench leaves more disorder than a real glass has, and the composition may really crystallise or unmix. VASP then calculated the cells in r²SCAN+rVV10 at one k-point, without spin. A cell counts as relaxed if no force is over 0.15 eV/Å. A learned potential proposes how the ions follow a strain or a field, and directions in which it slides are pinned. That can leave one cell's modulus a fifth too high. The moduli are Voigt's averages, an upper bound. Neighbours are counted within 1.32 times the cation's usual distance to its three nearest anions, and their means are over the cations. The mean bond length averages each kind of bond's median. The formation energy is from the elements' crystals and molecules, whose runs had their own cutoff and k-meshes, with no correction. The electrons' responses are plain r²SCAN's. The spectrum is of independent electrons on a finer mesh, with the empty bands raised by HSE06's shift. Tauc's line is fitted where α is 30,000 to 200,000 per cm, and no gap is given where it ends well below the cells' lowest transitions. The index is at 633 nm, from ε∞ in a finite field, with that spectrum's dispersion.", "check_against_measurements": {"summary": "Against measurements on dense films and bulk glasses of oxides and oxynitrides, this method's mean error, and its root-mean-square error in a change, were: density 1% low and 5% (45 cases); Young's modulus 18% low and 21% (29 cases); index 1% high and 3% (34 cases); dielectric constant κ 3% low and 37% (76 cases); Tauc gap 13% low and 23% (31 cases, and 1 with no value). Over amorphous materials of all sorts, they were 1% high and 2% for 50 bond lengths, and 1% high and 13% for 53 coordination numbers. No formation energy or thermal conductivity was compared.", "properties": {"density": {"bar": "met", "least_change_taken_as_resolved": "12%"}, "Young's modulus": {"bar": "missed, with an error in a change of 21% (23% among films), against a bar of 11% and 64% for predicting no change", "least_change_taken_as_resolved": "26%"}, "refractive index": {"bar": "missed, with an error in a change of 4.1% among films, against a bar of 3.5% and 19% for predicting no change", "least_change_taken_as_resolved": "7%"}, "dielectric constant κ": {"bar": "missed, with an error in a change of 37% (45% among films), against a bar of 15% and 90% for predicting no change", "least_change_taken_as_resolved": "57%"}, "Tauc gap": {"bar": "missed, with an error in a change of 23%, against a bar of 9% and 39% for predicting no change", "least_change_taken_as_resolved": "26%"}, "mean bond length": {"bar": "missed, with an error in a change of 2.7% among films, against a bar of 2% and 22% for predicting no change", "least_change_taken_as_resolved": "4%"}, "mean coordination number": {"bar": "missed, with an error in a change of 13% (15% among films), against a bar of 10% and 69% for predicting no change", "least_change_taken_as_resolved": "17%"}}}, "atoms_in_the_cell": {"La": 2, "O": 67, "Te": 24, "Ti": 8}, "density_g_per_cm3": 5.171, "youngs_modulus_gpa": 46.355, "mean_coordination": 4.441, "mean_bond_length_angstrom": 1.999, "formation_energy_ev_per_atom": -1.757, "bulk_modulus_gpa": 33.883, "shear_modulus_gpa": 18.221, "failures": [], "structure_from_the_learned_potential": {"cubic_cell_side_angstrom": 11.425, "positions_angstrom": {"La": [[1.296, 9.354, 2.551], [9.471, 11.033, 10.452]], "O": [[5.341, 2.827, 9.019], [3.517, 4.153, 3.904], [0.87, 7.371, 3.979], [4.69, 9.39, 9.252], [7.343, 6.763, 8.243], [9.641, 0.192, 7.744], [9.827, 6.916, 1.622], [2.307, 1.425, 8.433], [8.397, 0.258, 1.0], [1.167, 5.587, 11.354], [4.387, 0.668, 10.441], [5.626, 5.024, 1.598], [2.752, 11.233, 1.702], [5.468, 0.17, 1.95], [0.322, 6.746, 6.599], [10.939, 2.256, 0.758], [0.132, 0.641, 9.97], [2.899, 5.741, 2.023], [6.408, 8.464, 1.45], [9.875, 6.802, 8.922], [3.126, 10.272, 7.392], [10.662, 5.1, 4.735], [7.868, 1.988, 3.0], [3.61, 8.455, 1.909], [1.319, 8.066, 0.594], [7.632, 6.105, 0.168], [7.135, 4.093, 7.565], [8.013, 9.341, 9.081], [2.433, 4.913, 6.049], [0.477, 4.232, 2.084], [11.332, 10.882, 1.022], [0.982, 3.32, 10.11], [5.953, 0.219, 8.246], [9.911, 4.746, 11.369], [6.383, 10.507, 10.908], [1.014, 1.407, 2.644], [9.08, 10.952, 5.215], [0.881, 3.028, 4.661], [7.771, 6.755, 2.967], [11.374, 10.797, 4.132], [3.06, 7.322, 6.804], [7.814, 9.783, 3.158], [5.382, 2.684, 2.754], [9.358, 5.295, 6.887], [3.857, 4.45, 11.336], [8.615, 8.897, 0.21], [10.079, 9.126, 2.671], [3.081, 4.036, 8.421], [3.203, 2.558, 1.478], [5.157, 6.728, 10.581], [4.877, 11.053, 5.784], [6.506, 2.115, 0.032], [7.989, 1.422, 9.401], [10.998, 9.257, 9.626], [10.99, 9.295, 6.438], [7.701, 7.15, 5.623], [9.687, 2.58, 5.622], [2.282, 10.437, 10.241], [6.276, 8.965, 6.954], [9.72, 3.038, 8.177], [7.094, 4.47, 4.236], [5.318, 7.45, 3.833], [4.822, 3.179, 6.276], [2.848, 9.689, 4.447], [3.543, 1.258, 4.132], [1.238, 7.106, 9.152], [5.097, 5.833, 5.697]], "Te": [[8.543, 5.251, 8.627], [3.015, 11.178, 5.544], [11.2, 2.781, 3.066], [10.754, 7.025, 4.913], [8.01, 8.333, 7.272], [8.789, 5.372, 1.483], [2.813, 2.864, 9.838], [9.46, 10.877, 3.211], [2.67, 6.716, 0.379], [4.213, 10.275, 10.871], [5.169, 4.335, 7.736], [11.056, 7.522, 10.315], [1.41, 8.073, 7.481], [5.151, 9.045, 2.792], [1.358, 11.235, 8.785], [1.004, 0.934, 0.679], [5.784, 5.093, 11.104], [8.469, 1.718, 7.545], [2.837, 3.111, 5.348], [6.583, 2.675, 4.231], [10.833, 11.105, 6.017], [10.712, 3.927, 6.433], [6.96, 8.675, 10.621], [3.364, 6.324, 5.104]], "Ti": [[6.691, 6.321, 4.468], [3.883, 1.086, 2.332], [0.143, 4.077, 0.189], [8.376, 8.331, 2.06], [6.976, 1.162, 1.477], [5.103, 10.273, 7.56], [3.966, 4.182, 1.945], [6.066, 1.368, 9.784]]}}, "structure_relaxed_by_dft": {"cubic_cell_side_angstrom": 11.547, "positions_angstrom": {"La": [[1.329, 9.489, 2.63], [9.571, 11.117, 10.552]], "O": [[5.43, 2.831, 9.054], [3.471, 4.185, 3.906], [0.837, 7.505, 4.058], [4.684, 9.505, 9.337], [7.399, 6.778, 8.351], [9.765, 0.22, 7.804], [9.868, 7.036, 1.554], [2.28, 1.461, 8.602], [8.472, 0.265, 0.937], [1.243, 5.642, 11.525], [4.48, 0.646, 10.528], [5.75, 4.971, 1.554], [2.797, 11.39, 1.722], [5.561, 0.253, 1.93], [0.311, 6.847, 6.649], [11.155, 2.317, 0.861], [0.115, 0.599, 10.141], [3.041, 5.8, 2.028], [6.494, 8.547, 1.491], [9.896, 6.912, 9.046], [3.18, 10.394, 7.447], [10.777, 5.208, 4.809], [7.9, 2.126, 2.903], [3.685, 8.559, 1.928], [1.311, 8.054, 0.843], [7.728, 6.094, 0.129], [7.197, 4.137, 7.643], [8.076, 9.394, 9.19], [2.492, 4.938, 6.099], [0.511, 4.304, 2.151], [11.497, 11.045, 1.124], [1.111, 3.321, 10.369], [6.004, 0.172, 8.341], [10.087, 4.802, 11.544], [6.427, 10.559, 11.012], [1.103, 1.472, 2.695], [9.201, 11.031, 5.254], [0.891, 3.091, 4.694], [7.878, 6.886, 3.044], [11.459, 10.916, 4.168], [3.042, 7.37, 6.825], [7.908, 9.892, 3.181], [5.376, 2.765, 2.834], [9.451, 5.367, 6.976], [3.93, 4.444, 11.459], [8.662, 9.014, 0.206], [10.171, 9.227, 2.707], [3.149, 4.042, 8.563], [3.274, 2.561, 1.483], [5.177, 6.829, 10.871], [4.952, 11.142, 5.854], [6.568, 2.129, 11.502], [8.061, 1.398, 9.451], [11.066, 9.344, 9.778], [11.116, 9.396, 6.491], [7.691, 7.181, 5.74], [9.746, 2.701, 5.62], [2.32, 10.596, 10.353], [6.311, 8.995, 7.109], [9.774, 3.068, 8.212], [7.124, 4.559, 4.205], [5.379, 7.56, 3.863], [4.864, 3.191, 6.326], [2.871, 9.845, 4.519], [3.624, 1.239, 4.181], [1.189, 7.204, 9.173], [5.108, 5.878, 5.687]], "Te": [[8.567, 5.233, 8.66], [3.092, 11.312, 5.631], [11.359, 2.81, 3.073], [10.859, 7.129, 4.99], [8.034, 8.343, 7.377], [8.912, 5.446, 1.438], [2.911, 2.883, 9.996], [9.551, 10.96, 3.258], [2.69, 6.835, 0.455], [4.25, 10.385, 10.946], [5.189, 4.32, 7.785], [11.128, 7.573, 10.331], [1.426, 8.158, 7.509], [5.226, 9.129, 2.803], [1.349, 11.396, 8.934], [1.066, 0.943, 0.759], [5.829, 5.167, 11.199], [8.571, 1.703, 7.623], [2.826, 3.151, 5.345], [6.672, 2.754, 4.206], [10.954, 11.197, 6.047], [10.782, 3.996, 6.454], [7.041, 8.765, 10.731], [3.376, 6.357, 5.14]], "Ti": [[6.739, 6.409, 4.488], [3.955, 1.104, 2.376], [0.228, 4.16, 0.257], [8.457, 8.414, 2.086], [7.073, 1.199, 1.411], [5.14, 10.356, 7.631], [4.055, 4.187, 1.926], [6.126, 1.362, 9.837]]}}, "run_times": ["melt and quench on the learned potential PET-MAD-S 1.6 (with VASP's single points, to correct its pressure), 6 runs (98 to 101 atoms): 4,037 to 9,836 s each on 4 vCPUs (AMD EPYC, Intel Xeon).", "r²SCAN+rVV10 relaxation in VASP, 6 runs (98 to 101 atoms): 628 to 3,332 s each on 16 vCPUs (AMD EPYC, Intel Xeon).", "r²SCAN response to a field in VASP, 4 runs (98 to 101 atoms): 2,303 to 4,048 s each on 16 vCPUs (AMD EPYC).", "r²SCAN+rVV10 force constants in VASP, 4 runs (98 to 101 atoms): 679 to 1,067 s each on 16 vCPUs (AMD EPYC, Intel Xeon).", "r²SCAN+rVV10 elastic constants in VASP, 6 runs (98 to 101 atoms): 880 to 2,236 s each on 16 vCPUs (AMD EPYC, Intel Xeon).", "HSE06 levels in VASP, 4 runs (98 to 101 atoms): 191 to 399 s each on 16 vCPUs (AMD EPYC, Intel Xeon).", "r²SCAN optical spectrum in VASP, 4 runs (98 to 101 atoms): 759 to 2,117 s each on 16 vCPUs (AMD EPYC)."]}